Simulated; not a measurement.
{"formula": "Hg2BeTe3", "space_group": "Cmc2_1", "property": "point defect", "of": {"defect": "interstitial Te"}, "method": {"name": "r²SCAN+rVV10 supercell at one k-point, searched from several starting structures in PBEsol, corrected for its size, and set against HSE06's band edges", "program": "VASP 6.6.1, with our DFT code for the band edges and the permittivity, and pydefect 0.10.1 for the correction", "known_error": "This sort of defect wasn't checked systematically, but donors' levels deeper than 0.1 eV were 0.4 eV from measured ones on average, and anion vacancies' 0.6 eV; formation energies were 0.5 eV off for Schottky and Frenkel pairs, nearly all in halides, and a like calculation of neutral oxygen vacancies was 0.8 eV off."}, "notes": ["Charges from +2 to −2 were calculated, in a supercell of 48 atoms whose images lie 10.5 Å apart. There, at one mean-value k-point, away from Γ, VASP relaxed 16 defect structures with PBEsol, and then, with r²SCAN+rVV10, the best at each charge that the defect held. A relaxation stops, often at its first step in the second functional, once it is predicted to gain under 4 meV more in the first or 8 meV in the second, and that gain is counted. One that runs out of steps may have up to 50 meV left. The size correction (after Kumagai and Oba) uses a static permittivity of 15.8 to 15.9 by axis.", "The remaining notes are on the crystal's structure and ground state.", "Without spin–orbit coupling, a narrow gap in r²SCAN+rVV10 of a compound of Sb, Te, Hg or Tl can be too wide as well as too narrow.", "With spin–orbit coupling a gap in r²SCAN+rVV10 is usually too narrow, so it needn't be nearer the real one than the gap without."], "caution": "Some of these results are doubtful; see the notes after them.", "values": {"host_band_gap_eV": 1.22, "stable_charges": [2, 1, 0], "transition_levels": [{"charges": "+2/+1", "above_valence_band_eV": 0.05, "below_conduction_band_eV": 1.17}, {"charges": "+1/0", "above_valence_band_eV": 0.16, "below_conduction_band_eV": 1.06}], "formation_energy_with_fermi_level_at_valence_band_top_eV": {"+2": 1.71, "+1": 1.77, "0": 1.93, "-1": 3.88, "-2": 4.79}, "formation_energy_with_fermi_level_in_mid_gap_eV": 1.93, "growth_for_these_energies": {"favours_the_defect": "most", "chemical_potentials_from_elements_at_0_K_eV": {"Te": 0.0}, "in_equilibrium_with": ["the phases into which the crystal would decompose, in its place", "elemental Te"]}, "opposite_growth": {"chemical_potentials_from_elements_at_0_K_eV": {"Te": -0.32}, "in_equilibrium_with": ["the phases into which the crystal would decompose, in its place", "elemental Hg", "solid HgTe from the Materials Project"], "adds_to_formation_energy_eV": 0.32}, "unpaired_electrons": {"+2": 0, "+1": 1, "0": 0}, "capture_of_a_carrier": {"charge_before": 1, "captures": "electron", "zero_phonon_line_eV": 1.06, "relaxation_energy_eV": 0.33, "mean_phonon_energy_meV": 14, "huang_rhys_factor": 23.2, "classical_barrier_to_nonradiative_capture_eV": 0.4, "emission_peak_if_radiative_eV": 0.73, "emission_width_at_300_K_eV": 0.31}}, "structure": {"cell": {"a": 13.102, "b": 7.596, "c": 7.195}, "sites": [["Hg", "8b", 0.1584, 0.1696, 0], ["Be", "4a", 0, 0.3459, 0.494], ["Te", "4a", 0, 0.3686, 0.8377], ["Te", "8b", 0.1506, 0.1866, 0.391]], "relaxed_in": "r²SCAN+rVV10", "starting_structure": "a calculated one from the Open Quantum Materials Database"}, "ground_state": {"method": "r²SCAN+rVV10", "program": "our DFT code", "energy_above_hull_meV_per_atom": 13, "magnetic_order": "none"}, "notes_on_the_results": {"notes": ["Aligned by the mean electrostatic potential, HSE06's valence-band top lies 0.22 eV below r²SCAN+rVV10's, and its conduction-band bottom 0.19 eV above r²SCAN+rVV10's, whose gap is 0.81 eV with the supercell's settings. These values leave out spin–orbit coupling, which narrows the ground state's gap by 0.25 eV. Unless it is said below, a deep level stays put while those edges move, so its depth changes by that edge's shift.", "No negative state was found to be stable in the gap (though the crossing (0/−2) lies only 0.21 eV inside the conduction band).", "At a charge of 0, it has 2 Hg at 2.73 to 2.87 Å, 2 Te at 2.75 to 3.25 Å and 1 Be at 3.29 Å, and one Te atom has moved 1.2 Å away from it. At a charge of +1, with one unpaired electron and 42% of the atoms' spin on one Te, it has 2 Hg at 2.75 to 3.20 Å, 2 Te at 2.77 to 3.19 Å and 1 Be at 3.03 Å, and one Te atom has moved 1.2 Å away from it. At a charge of +2, it has 3 Te at 2.80 to 3.11 Å, 1 Be at 2.86 Å and 2 Hg at 3.24 to 3.27 Å, and 3 Hg atoms have moved 0.6 to 0.7 Å away from it.", "At a charge of −2 it or the atoms near it can rearrange, but the best such structure that was found misses being stable by 0.42 eV where it comes nearest: it has 1 Be at 2.42 Å and 2 Hg at 2.73 Å, and 2 Te atoms have moved 1.4 Å away from it.", "These energies put the crystal 13 meV per atom above its competing phases of other formulas, which is within the functional's error, so it is taken as level with them, which narrows the chemical potentials' range or fixes them.", "At a charge of +1 the defect can capture an electron from the conduction-band bottom, which frees 1.06 eV. The atoms then move, by 9.4 amu^½ Å in mass-weighted distance, and give 0.33 eV to phonons, so the emission peaks at 0.73 eV. Of that relaxation, 0.05 eV is the correction for the cell's size, mostly for the ions' polarisation beyond it. The motion and its forces are only those within the cell. By the forces that set off that motion, the phonons' mean energy is 14 meV, and so the Huang–Rhys factor is 23. That makes the band 0.16 eV wide at half its height in the cold, and 0.31 eV at 300 K. The two states' parabolas cross 0.40 eV up, which is the classical barrier to capture without light. Any error in HSE06's gap passes into these energies. Stiff modes rule the phonons' mean energy, so the Huang–Rhys factor is a lower bound. In our tests in GaN, this method's emission peaks were 0.15 to 0.9 eV too low.", "That near the valence-band top, and at so high a charge, (+2/+1) may not lie in the gap at all, given the error of the correction for the cell's size.", "The level (+2/+1) lies inside r²SCAN's own valence band, and would leave the gap if it moved with that edge to HSE06's. The level (+1/0) lies inside r²SCAN's own valence band, and would leave the gap if it moved with that edge to HSE06's. The charge +1 is stable by only 0.05 eV, which is within this method's error, so it may not be stable at all. Each charge's spin was chosen at a k-point that splits degenerate levels, and in PBEsol unless another came close there, so a higher one may be the true one. Only its likeliest places were calculated, so a lower one may have been missed. Only the nearest neighbours are listed, so longer bonds may be left out."]}, "run_times": {"this_property": ["Our DFT code, r²SCAN single point, 2 runs (12 atoms): 13 s (36 k-points) and 36 s (120 k-points) on 4 vCPUs (AMD EPYC).", "Our DFT code, r²SCAN single point with band energies (12 atoms, 72 k-points, bands at 76 k-points): 22 s on 16 vCPUs (Intel Xeon).", "Our DFT code, r²SCAN single point with band energies, 2 runs (12 atoms, bands at 4 k-points): 16 s (64 k-points) and 22 s (72 k-points) on 4 vCPUs.", "Our DFT code, HSE06 single point with band energies (12 atoms, 48 k-points, bands at 1 k-point): 4.3 min on 16 vCPUs (AMD EPYC).", "Our DFT code, r²SCAN DFPT Γ-point phonons, permittivity and Born charges with their ground state (12 atoms, 72 k-points, further k-points of its own for the field's response): 1.9 min on 16 vCPUs (AMD EPYC).", "pydefect, finite-size charge corrections, 16 runs: 2 to 3 s each on 4 vCPUs, summing to 40 s.", "Its runs, timed or not, include those on the perfect crystal, and any on an element, but not those behind its hull of competing phases."]}}